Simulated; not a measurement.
{"step": "Si3H8* → SiH3SiHSiH3* + H*", "covered_by": "F*, 21 in the cell, or 15.4 a nm²", "face": "C54-TiSi₂(111)", "about": "Part of a network of reactions for the thermal atomic layer deposition of TiSi2 on itself. The slab was cut from the crystal at rev-vdW-DF2's lattice (a = 4.805, b = 8.267, c = 8.541 Å), and is 6.9 Å thick, with its lowest 42% of atoms held and Si outermost. In rev-vdW-DF2 it had the lowest surface energy of 26 endings of 9 low-index faces that aren't polar, each in its smallest cell, at chemical potentials midway between those of the film's equilibria with its two neighbouring solids. In rev-vdW-DF2's tests of this slab with Cl, CO and an adatom, a finer k-mesh than the energies' moved an energy of adsorption by up to 0.01 eV (1.1%), a wider cell (where the site was the same) by 0.006 eV (0.5%), and more held layers by 0.04 eV (3.5%), where the percentages are of those energies' mean size. The film is taken to be this form of the crystal, though it may grow in another, or be amorphous.", "method": "Plane-wave PAW DFT in our DFT code. rev-vdW-DF2 made the structures and vibrations, from starts that learned potentials proposed, and r²SCAN+rVV10, optB88-vdW and RPBE are single points on those structures. optB88-vdW is close kin to rev-vdW-DF2, so their agreement shows little. RPBE has no dispersion, so it binds large fragments too weakly, to the slab and to each other. A star marks what is adsorbed. Energies are electronic, with no zero-point energy unless they say so. PET-MAD ran with D3 dispersion. The slab is Ti24Si48, with its lowest 30 atoms held, in a cell of 1.36 nm² by 27.5 Å, with a dipole correction. Its k-mesh is 2×2 shifted for structures and 3×3 for energies, which are extrapolated from a Gaussian smearing of 0.2 eV. Each energy had a search for lower electronic states. rev-vdW-DF2's also tested for a magnet, and the other methods have spin only where it found one. In a bond or a structure the slab's atoms are marked (s) and the layer's (l), and z is from the slab's highest atom under the layer alone. Atoms count as bonded within 1.22 times the sum of their covalent radii plus 0.1 Å, and hollows of different stacking aren't told apart. Wavenumbers are with the slab held still, so by the reduced mass the stretch of a bond to one of its atoms is too low, by up to about half where that atom is much the lighter. The layer is held still too, so the stretch of a heavy atom's bond to one of its light atoms can be several times too low. The layer's copies are spectators, and whatever the equation names is added to them. Every structure has that same count, which stay whole on the slab but are arranged anew, and its energy is taken against the layer alone, as its own search arranged it, which needn't be the lowest way. What is added can squeeze the spectators into the rest of a small cell, which can cost more than on a wide face at this coverage. Only a metal atom that is added, bare or in a complex, may bond to spectators, and not if one of its ligands is their like. Any other bond to one counts as another species, and so as another step. Whether such a layer would form, or last at a process's temperature, isn't tested here. Each reactant and product is at its lowest found, in a cell of its own with the whole layer. But Si3H8* was sought by landing the free molecule, so a lower form may lie behind a barrier. A path may pass through such a form, and the values still count from the given one.", "the_layer_alone_in_rev-vdW-DF2": {"copies_by_their_bonds": {"F to 1 Si and 1 Ti": 11, "F to 1 Si": 9, "F to 2 Ti": 1}, "it_rebuilds_the_face": "It moves atoms of the slab by up to about 1.7 Å."}, "search": "The learned potential PET-MAD began 18 scans and 40 guesses with the bonds half made, tried tops in 112 further arrangements of the spectators, and refined the lowest. A further search put DFT's top on the clean face among the spectators. DFT tried only the lowest few paths, and a lower one may exist. Moves between sites, of the spectators too, are taken to be faster than the step.", "known_errors": ["Against 15 barriers of small molecules on Ru, Rh, Ir and NiAl, derived from measurements (three are those of functionals that match molecular beams, one of them RPBE), the mean absolute error was 0.41 eV (46% of the mean size) in rev-vdW-DF2, 0.50 (55%) in r²SCAN+rVV10, 0.35 (39%) in optB88-vdW and 0.16 (18%) in RPBE. On average rev-vdW-DF2 put the 7 from the gas 0.56 eV (77%) too low, the 5 splittings on the surface 0.29 eV (31%) too low and the 3 recombinations 0.28 eV (22%) too high. In rev-vdW-DF2, 29 differences between them of over 0.2 eV (0.87 on average) were 58% off, and 86% had the right sign. So rev-vdW-DF2 missed our pass mark (0.2 eV and 25%, with differences under 50% off and 85% right in sign). RPBE met it. Trends between faces are barely tested. No measured case had a halogen, a precursor or a large ligand, or was on Mo or a silicide.", "That check is of clean faces. Among spectators only two values were checked, water's binding among O on Ru and CO's barrier to burning among O on Rh (with 0.44 of a layer, against the measured 0.5), and the mean absolute error was 0.18 eV (20% of the mean size) in rev-vdW-DF2, 0.33 (37%) in r²SCAN+rVV10, 0.18 (21%) in optB88-vdW and 0.27 (30%) in RPBE. These are too few for a pass.", "A lower arrangement may exist. A fragment that is no step's reactant has seldom had such a start.", "Of 161 random states and tops on covered faces, a search twice as long from another seed found one lower by over 0.1 eV for 29 (18%), by 1.12 eV at most, and only a higher one for 25. It found one for 1 of the 2 that had none.", "In 14 random cases with no spin in the narrower cells, VASP's r²SCAN+rVV10 gave the saddles' heights over their two ends within 0.008 eV of this program's on average (1.0% of their mean size), and 0.04 eV at worst."], "outcome": "The top is a saddle that was converged on DFT's forces, with a negative curvature along its mode. DFT relaxations from its two sides gave the structures before and after it. Those could stop at 0.05 eV/Å, so either may be a shelf and no true minimum.", "top_above_the_free_molecule_eV": {"covered": {"r²SCAN+rVV10": 0.96, "optB88-vdW": 0.89, "RPBE": 2.17, "signs": "agree"}, "clean": {"rev-vdW-DF2": -0.74, "r²SCAN+rVV10": -0.76, "optB88-vdW": -0.71, "RPBE": 0.25}}, "top_above_the_products_eV": {"clean": {"rev-vdW-DF2": 0.42, "r²SCAN+rVV10": 0.4, "optB88-vdW": 0.43, "RPBE": 0.32}}, "rise_of_the_top_from_the_clean_face_eV": {"optB88-vdW": 1.6, "RPBE": 1.92, "signs": "agree"}, "rates": {"about": "By transition-state theory, at kT/h over the highest in free energy of the top and the two sides, with no tunnelling, diffusion or count of equivalent paths. Where two fragments meet, a constant is per site, and is to be multiplied by both coverages. The adsorbate's atoms vibrate harmonically on a rigid slab, with imaginary modes and those under 50 cm⁻¹ raised to that, which understates the entropy of what is loosely bound. They leave out the layer's own vibrations and the entropy of its arrangements. The reactants apart have no energy here, so no rise to them is counted.", "°C": [200, 300, 400]}, "in_rev-vdW-DF2": {"apart": {"H*": "H to 1 Si", "SiH3SiHSiH3*": "Si to 1 Si"}, "along_the_path": {"before": {"eV_against_the_top_on_the_structures_mesh": -0.25, "parting_Si5–H7_Å": 1.58, "bonded": "H to 1 Si"}, "top": {"eV_against_the_top_on_the_structures_mesh": 0.0, "parting_Si5–H7_Å": 2.01, "bonded": "Si to 1 Si; H to 1 Si"}, "after": {"eV_against_the_top_on_the_structures_mesh": -0.81, "parting_Si5–H7_Å": 3.15, "bonded": "Si to 1 Si; H to 1 Si and 1 Ti"}}, "at_the_top": {"bonds_to_the_slab_Å": {"Si5–Si(s)": [2.48], "H7–Si(s)": [1.56]}, "own_bonds_Å": {"Si1–H2": 1.49, "Si1–H3": 1.49, "Si1–H4": 1.49, "Si1–Si5": 2.36, "Si5–H6": 1.5, "Si5–Si8": 2.37, "Si8–H9": 1.49, "Si8–H10": 1.48, "Si8–H11": 1.5}, "bader_charge_e": -0.05, "bader_charges_e": {"Si1": 2.09, "Si5": 0.64, "Si8": 2.13}, "work_function_eV": {"the_layer_alone": 6.3, "with_it": 5.63}, "wavenumbers_cm-1": "528i 47 51 55 108 119 121 151 171 212 373 403 423 481 487 535 612 664 742 813 838 903 908 911 914 1807 2138 2142 2150 2177 2182 2202 2221", "to_the_nearest_spectators_Å": ["H7–F(l) 2.43", "H10–F(l) 2.58", "H4–F(l) 2.78"]}}, "notes": ["In rev-vdW-DF2 the reactant's state has a rearranged layer and slab, which by themselves lie 1.12 eV below those against which the top is taken. The path wasn't joined to it, so no energy or rate is taken from that state.", "On the clean face, the Si–H distance is already 1.94 Å in the minimum before the saddle, which is past what counts as a bond.", "Where a top lies below the reactants or the products, the barrier is only the rise to the higher of those."], "doubts": ["Some of these results are doubtful; see the notes after them."], "notes_on_the_results": {"doubts": ["H*, with the layer, moves an atom of the slab by about 2.27 Å, so it doesn't simply lie on the face as that was cut.", "In rev-vdW-DF2 1 of 5 starts of H* didn't stay as they were. The lowest of those moved an atom of the surface by 2.5 Å, 0.01 eV below the given state, which may be short-lived.", "SiH3SiHSiH3*, with the layer, moves an atom of the slab by about 2.23 Å, so it doesn't simply lie on the face as that was cut.", "The top, with the layer, moves an atom of the slab by about 1.83 Å, so it doesn't simply lie on the face as that was cut."]}, "run_times": ["a search for a fragment's layers with the learned potential PET-MAD (102 atoms): 4,499 s on 16 vCPUs (AMD EPYC).", "anneals by molecular dynamics, and relaxations with a learned potential, and not DFT (93 atoms): 82 s on one shared H100.", "relaxations with a learned potential, and not DFT (93 atoms): 4 s on one shared H100.", "rev-vdW-DF2 relaxation of a slab in our DFT code, 5 runs (93 atoms): 66 to 79 s each on 16 vCPUs (AMD EPYC).", "rev-vdW-DF2 single point on a slab in our DFT code, with a search for lower electronic states, 4 runs (93 to 104 atoms): 32 to 423 s each on 16 vCPUs (AMD EPYC, Intel Xeon).", "a search for a fragment's poses with the learned potential PET-MAD (83 atoms): 1,193 s on 16 vCPUs (AMD EPYC).", "a search for a step's saddles with the learned potential PET-MAD, 3 runs (83 to 104 atoms): 1,326 to 3,490 s each on 16 vCPUs (AMD EPYC, Intel Xeon).", "a search for a fragment's poses among spectators with the learned potential PET-MAD (104 atoms): 3,231 s on 16 vCPUs (Intel Xeon).", "rev-vdW-DF2 search for a saddle and its ends in our DFT code, with the learned potential PET-MAD choosing the steps, 2 runs (104 atoms): 544 to 737 s each on 16 vCPUs (AMD EPYC, Intel Xeon).", "r²SCAN+rVV10 single point on a slab in our DFT code, with a search for lower electronic states, 2 runs (93 to 104 atoms): 193 to 331 s each on 16 vCPUs (AMD EPYC, Intel Xeon).", "optB88-vdW single point on a slab in our DFT code, with a search for lower electronic states, 2 runs (93 to 104 atoms): 45 to 46 s each on 16 vCPUs (AMD EPYC).", "RPBE single point on a slab in our DFT code, with a search for lower electronic states, 2 runs (93 to 104 atoms): 44 to 86 s each on 16 vCPUs (AMD EPYC, Intel Xeon).", "rev-vdW-DF2 force constants of an adsorbate by finite differences in our DFT code, 2 runs (104 atoms): 857 to 961 s each on 16 vCPUs (Intel Xeon)."]}